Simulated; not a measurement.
{"formula": "Ba2(PO4)I", "space_group": "P2_1/c", "property": "relaxed structure and formation energy", "method": {"name": "r²SCAN", "program": "dft", "known_error": "On oxides and halides in our tests, it missed measured formation enthalpies by 0.07 eV per atom and volumes by 1% on average. Its competing phases and elements may have used one too. Put on one zero, their energies agreed within 0.13 meV per atom in nine of ten, but about one magnetic run in fifty ended in another state."}, "notes": ["A learned potential took the relaxation's first steps, and DFT finished it. No distortion of lower symmetry was looked for, except any that an order of spins or orbitals brings, so the crystal may be unstable against one.", "The values with spin–orbit coupling rest on a further run, with no atom moved. All the others leave it out.", "The hull is built from a list of measured and predicted phases of these elements, in the same method. Most of those were relaxed by a learned potential and then loosely by DFT, which in a few left the potential's cell as it was.", "A label such as Ba1 counts that element's sites, in the structure's order.", "Our list of phases has no other structure of this formula, so none was compared.", "The gap in r²SCAN is typically 20 to 30% too narrow, by our tests.", "With spin–orbit coupling a gap in r²SCAN is usually too narrow, so it needn't be nearer the real one than the gap without."], "caution": "Some of these results are doubtful; see the notes after them.", "values": {"formation_energy_eV_per_atom": -2.982, "energy_above_hull_meV_per_atom": 0, "cohesive_energy_eV_per_atom": 5.49, "band_gap_eV": 5.02, "gap_is_direct": false, "least_direct_gap_eV": 5.04, "density_g_per_cm3": 4.55, "volume_Å3_per_atom": 22.67, "magnetic_order": "none", "formation_energy_with_spin_orbit_eV_per_atom": -2.978, "band_gap_with_spin_orbit_eV": 4.78, "least_direct_gap_with_spin_orbit_eV": 4.78, "dimensions_of_bonding": 3, "is_polar": false, "nearest_neighbours_Å": {"P–O": 1.53, "Ba–O": 2.63, "Ba–I": 3.63}, "neighbours": {"Ba1": "7 O at 2.73 to 2.89 Å and 2 I at 3.72 and 4.00 Å", "Ba2": "5 O at 2.63 to 2.86 Å and 3 I (1 at 3.63, 1 at 3.66 and 1 at 3.69 Å)", "P": "4 O at 1.53 to 1.56 Å", "O1, O2, O3 and O4": "1 P at 1.53 to 1.56 Å and 3 Ba at 2.63 to 2.89 Å", "I": "5 Ba at 3.63 to 4.00 Å"}, "shortest_distances_of_other_pairs_Å": {"Ba–P": 3.34}, "lowest_mixture_of_other_formulas": [{"formula": "Ba3(PO4)2", "space_group": "R-3m", "share_of_atoms": 0.812, "formation_energy_eV_per_atom": -3.151, "structure_is_from": "the Materials Project"}, {"formula": "BaI2", "space_group": "Pnma", "share_of_atoms": 0.188, "formation_energy_eV_per_atom": -2.09, "structure_is_from": "the Materials Project"}], "energy_above_that_mixture_meV_per_atom": -30}, "structure": {"cell": {"a": 9.455, "b": 9.275, "c": 8.887, "beta": 111.42}, "sites": [["Ba", "4e", 0.1588, 0.1923, 0.0398], ["Ba", "4e", 0.2492, 0.6724, 0.9503], ["P", "4e", 0.0374, 0.5559, 0.2376], ["O", "4e", 0.0654, 0.1023, 0.7064], ["O", "4e", 0.0954, 0.5828, 0.4225], ["O", "4e", 0.1166, 0.6658, 0.1644], ["O", "4e", 0.1368, 0.0843, 0.3326], ["I", "4e", 0.4956, 0.0788, 0.7559]], "relaxed_in": "r²SCAN", "before_relaxation": {"source": "a calculated one from the Materials Project", "space_group": "P2_1/c", "cell": {"a": 9.486, "b": 9.31, "c": 8.921, "beta": 111.73}, "sites": [["Ba", "4e", 0.1594, 0.1921, 0.0409], ["Ba", "4e", 0.2499, 0.6711, 0.9522], ["P", "4e", 0.0383, 0.5567, 0.2382], ["O", "4e", 0.0667, 0.1004, 0.7065], ["O", "4e", 0.0958, 0.5827, 0.4226], ["O", "4e", 0.1174, 0.6664, 0.1664], ["O", "4e", 0.1354, 0.0851, 0.3329], ["I", "4e", 0.4972, 0.0794, 0.7562]]}}, "notes_on_the_results": {"notes": ["Through its 7 O and 2 I, Ba1 shares a face with 1 Ba, edges with 8 Ba and 3 P, and corners with 3 Ba and 1 P. Through its 5 O and 3 I, Ba2 shares a face with 1 Ba, edges with 8 Ba and 2 P, and corners with 3 Ba and 1 P. Through its 4 O, P shares edges with 5 Ba, and corners with 2 Ba.", "The formation energy is relative to bcc Ba, black P (measured enthalpies usually start from red P or else from white P, which lies higher), O₂ molecules and solid I₂.", "The relaxed crystal is itself among the listed phases, one from the Materials Project, and the Materials Project or the COD lists a sample in its space group.", "No moments survive from a start with parallel spins.", "The band gap is indirect, from the zone-boundary point k = (0.5, 0, 0) to Γ. The least direct gap lies at Γ. Here k is in the reciprocal axes of the conventional cell.", "Its band edges weren't searched for again with spin–orbit coupling, so its gap with that may be too wide."]}, "run_times": {"relaxation_and_ground_state": ["The learned potential PET-MAD, first guess at the structure, which DFT may not use (32 atoms): 19 s on 4 vCPUs (AMD EPYC).", "r²SCAN single point, 2 runs (32 atoms): 17 s (16 k-points, spin-polarised) and 26 s (48 k-points) on 16 vCPUs (AMD EPYC).", "r²SCAN single point (32 atoms, 12 k-points): 22 s on 4 vCPUs (AMD EPYC).", "r²SCAN relaxation (32 atoms, 16 k-points, 5 steps): 20 s on 16 vCPUs (AMD EPYC).", "r²SCAN single point with band energies, 2 runs (32 atoms, 16 k-points): 18 s (bands at 23 k-points) and 30 s (bands at 60 k-points) on 16 vCPUs (AMD EPYC).", "r²SCAN+SOC single point with band energies (32 atoms, 12 k-points, bands at 14 k-points): 40 s on 16 vCPUs (Intel Xeon).", "Together these used 43 vCPU-minutes."]}}